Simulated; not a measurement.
{"formula": "PbFe12O19", "space_group": "P6_3/mmc", "property": "relaxed structure and ground state", "method": {"name": "PBE+U (U = 3.5 eV on Fe)", "program": "dft", "in_general": "The crystal is relaxed with density functional theory in a plane-wave PAW code, using PBE+U, with spin. That is PBE, a GGA functional, with Dudarev's U of 2.4 eV on V, 2.8 eV on Cr, 3.9 eV on Mn, 3.5 eV on Fe, 3.32 eV on Co, 6.2 eV on Ni, 4.38 eV on Mo and 6.2 eV on W. DFT starts from a learned potential's guess (PET-MAD or PET-OMat) where that lies near the starting structure, and from the starting structure too where the guess goes far. A few collinear magnetic orders are tried wherever a moment survives, and the relaxation keeps the starting symmetry unless such an order, or an order of the orbitals, lowers it. All this is at 0 K, for perfectly ordered crystals, without zero-point energy, spin–orbit coupling or long-range dispersion forces. Each U acts on the metal's d orbitals, made orthogonal to its neighbours' orbitals. The values are those that Wang et al. use (2021, Sci. Rep. 11, 15496), but we refitted V's, Cr's and Fe's to measured enthalpies, since theirs act on other orbitals and are too strong on these. With a U the d electrons can settle in several states. So where a magnetic ion's electrons have a choice of orbitals, or a magnet has little or no gap, the DFT code searches for the lowest state within the cell. Where its orbitals have less symmetry than the crystal, the atoms are free to follow.", "caveats": ["Spin–orbit coupling, which is left out, may narrow or close this gap. In our tests on 186 insulators with lead, pooled over methods from PBE and r²SCAN to hybrids and G₀W₀, it took 0.3 eV off the gap in the median, and up to 1.4.", "The reference energies of O₂, F₂, Cl₂ and each metal with a U, and most values of U, were fitted to measured formation enthalpies, which may have included this crystal's."]}, "structure": {"cell": {"a": 5.962, "c": 23.331}, "sites": [["Pb", "2c", "1/3", "2/3", 0.25], ["Fe", "2a", 0, 0, 0], ["Fe", "2b", 0, 0, 0.25], ["Fe", "4f", "1/3", "2/3", 0.5268], ["Fe", "4f", "1/3", "2/3", 0.6907], ["Fe", "12k", 0.1688, 0.3376, 0.1091], ["O", "4e", 0, 0, 0.1516], ["O", "4f", "1/3", "2/3", 0.0554], ["O", "6h", 0.8181, 0.6362, 0.25], ["O", "12k", 0.1574, 0.3148, 0.5523], ["O", "12k", 0.4965, 0.993, 0.1509]], "relaxed_in": "PBE+U (U = 3.5 eV on Fe)", "starting_structure": "a calculated one from the Materials Project", "before_relaxation": {"space_group": "P6_3/mmc", "cell": {"a": 5.966, "c": 23.222}, "sites": [["Pb", "2c", "1/3", "2/3", 0.25], ["Fe", "2a", 0, 0, 0], ["Fe", "2b", 0, 0, 0.25], ["Fe", "4f", "1/3", "2/3", 0.5269], ["Fe", "4f", "1/3", "2/3", 0.6909], ["Fe", "12k", 0.1678, 0.3356, 0.1085], ["O", "4e", 0, 0, 0.1522], ["O", "4f", "1/3", "2/3", 0.0562], ["O", "6h", 0.8174, 0.6348, 0.25], ["O", "12k", 0.1518, 0.3036, 0.5505], ["O", "12k", 0.4976, 0.9952, 0.1498]]}}, "values": {"volume_Å3_per_atom": 11.22, "density_g_per_cm3": 5.46, "formation_energy_eV_per_atom": -1.624, "band_gap_eV": 1.36, "least_direct_gap_eV": 1.72, "magnetic_order": "ferrimagnetic", "net_spin_moment_μB_per_formula_unit": 20.0, "largest_atomic_spin_moment_μB": 3.86}, "notes_on_the_results": {"notes": ["Relaxed PbFe₁₂O₁₉: space group P6_3/mmc, 64 atoms in the primitive cell, 11.22 Å³ per atom, 5.46 g/cm³", "Neighbours: Pb has 12 O (6 at 2.86 and 6 at 2.98 Å) [PbO₁₂ anticuboctahedron]. Fe1, Fe4 and Fe5 have 6 O at 1.95 to 2.15 Å [FeO₆ octahedron, angles 81 to 100°]. Fe2 has 5 O (3 at 1.88 and 2 at 2.30 Å) [FeO₅ trigonal bipyramid]. Fe3 has 4 O (3 at 1.91 and 1 at 1.92 Å) [FeO₄ tetrahedron]. O1 has 4 Fe (3 at 2.01 and 1 at 2.30 Å). O2 and O4 have 4 Fe at 1.91 to 2.15 Å. O3 has 3 Fe (1 at 1.88 and 2 at 2.09 Å) and 2 Pb at 2.98 Å. O5 has 3 Fe (2 at 1.95 and 1 at 1.99 Å) and 1 Pb at 2.86 Å. The shortest Fe–Fe distance is 2.77 Å and Pb–Fe 3.44 Å.", "Formation energy: −1.624 eV per atom, from fcc Pb (space group Fm-3m), Fe's fitted energy and O₂'s fitted energy.", "Magnetism: ferrimagnetic, with a net moment of 20.00 μB per formula unit (μ₀M = 0.649 T). Spins are parallel out to 3.08 Å, and opposed in all of the Fe1–Fe3 pairs at 3.50 Å and in all of the Fe4–Fe5 pairs at 3.54 Å. The moments within atomic spheres, whose radii are about 0.4 of each atom's shortest bond and so grow with it, are Fe1 3.86, Fe2 3.64, Fe3 −3.63, Fe4 −3.78, Fe5 3.80, O1 0.37, O2 0.10, O3 0.03, O4 0.09, O5 0.18 μB.", "This is the lowest state found from 85 collinear starts. On the structure relaxed from parallel spins, rougher runs with fewer k-points give the states these energies in meV per Fe, by the share of pairs that are opposed: this order (none of Fe4–Fe4 at 2.78 Å, none of Fe1–Fe5 at 3.11 Å, all of Fe1–Fe3 at 3.53 Å, all of Fe4–Fe5 at 3.56 Å and all of Fe2–Fe4 at 3.74 Å), −268; all of Fe4–Fe4 at 2.78 Å, none of Fe1–Fe5 at 3.11 Å, all of Fe1–Fe3 at 3.53 Å, all of Fe4–Fe5 at 3.56 Å and half of Fe2–Fe4 at 3.74 Å, −250; half of Fe4–Fe4 at 2.78 Å, 1/4 of Fe1–Fe5 at 3.11 Å, all of Fe1–Fe3 at 3.53 Å, all of Fe4–Fe5 at 3.56 Å and 3/4 of Fe2–Fe4 at 3.74 Å, −240; parallel, 0. With each relaxed and with the full k-points, this state lies 281 meV per Fe below parallel spins. The list leaves out further states, from −236 up.", "Occupations of the d shells' natural orbitals, out of 1 for each spin, with U = 3.5 eV on Fe: Fe1, majority 1.00 × 3, 0.98 × 2 and minority 0.30 × 2, 0.09 × 3; Fe2, majority 1.00 × 2, 0.99 × 3 and minority 0.26 × 2, 0.19, 0.13 × 2; Fe3, majority 0.99 × 5 and minority 0.23 × 3, 0.15 × 2; Fe4, majority 1.00, 0.99 × 2, 0.98 × 2 and minority 0.29 × 2, 0.11 × 3. Other sites are left out.", "Band gap (PBE+U): 1.36 eV, from the top of the valence bands at Γ in the majority spin to the bottom of the conduction bands at Γ in the other. The least direct gap within one spin is 1.72 eV, at Γ. Spin–orbit coupling, which is left out, may narrow or close this gap. In our tests on 186 insulators with lead, pooled over methods from PBE and r²SCAN to hybrids and G₀W₀, it took 0.3 eV off the gap in the median, and up to 1.4."]}, "run_times": {"this_calculation": ["The learned potential PET-OMat, first guess at the structure, which DFT may not use (64 atoms): 9 s on 4 vCPUs (Intel Xeon).", "PBE+U single point, 2 runs (64 atoms): 28 s (32 k-points, light settings) and 40 s (16 k-points, spin-polarised) on 4 vCPUs.", "PBE+U single point, 85 runs (spin-polarised): from 14 s to 1.9 min (both of those: 64 atoms, 32 k-points, light settings) on 16 vCPUs, summing to 52 min.", "PBE+U relaxation, 5 runs (64 atoms, spin-polarised): from 42 s (16 k-points, 7 steps) to 1.9 min (50 k-points, 7 steps) on 16 vCPUs, summing to 5.8 min.", "PBE+U single point (64 atoms, 16 k-points, spin-polarised): 4.7 min on 4 vCPUs (Intel Xeon).", "PBE+U single point with band energies, 2 runs (64 atoms, 98 k-points, spin-polarised): 58 s (bands at 3 k-points) and 73 s (bands at 27 k-points) on 16 vCPUs (AMD EPYC).", "Together these used 16 vCPU-hours."]}}